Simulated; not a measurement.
{"formula": "FePS3", "space_group": "C2/m", "property": "orbital make-up of the electronic states", "method": {"name": "r²SCAN+rVV10, with Löwdin's projections of the states", "program": "our DFT code", "known_error": "In our tests on 61 crystals, our DFT code and VASP agreed within 0.05 eV on a centre and 1 point on a share nine times in ten, but another choice of orbitals often changes a share by 10 to 60% of itself, and typically moves a centre by 0.1 eV, or by 0.3 for an early metal's d and 0.7 for a metal's p."}, "notes": ["Our DFT code projects the states on free atoms' orbitals, made orthogonal by Löwdin's method, and our own script averages over energy, so counts and shares are approximate.", "A shell's centre is the mean energy of the middle 80% of its filled states, over all its element's atoms, and its marks are the means around their 10% and 90% points. Its count includes its share of the bonds, so a formally empty shell has one too.", "Energies are from the valence-band top, and states are counted down to −12 eV, or −17 for P 3p and S 3p. A shell may have gaps between its marks, so its centre is a mean and needn't be a level. Weight in a distant band can pull a mark far out, and the centre too.", "The shares of the highest filled and the lowest empty state are means over any states that are degenerate with them. Those within 0.3 eV can differ, since a flatter band nearby can outweigh that state.", "The rest of the states lies in shells that aren't named, such as most elements' outer s, or in no orbital, as between the atoms. Most metals' empty p shells aren't projected on, so their neighbours' counts and shares take in part of that weight.", "The remaining notes are on the crystal's structure and ground state.", "r²SCAN's large moments can open a gap in a chalcogenide or pnictide of Fe, Co or Ni that is really a metal, as FeSe is, though a real gap may also be over twice as wide.", "r²SCAN+rVV10 can choose the wrong magnetic order, or give one to a crystal that really has none."], "values": {"filled_shells": {"Fe 3d": {"electrons_per_atom": 6.4, "centre_eV": -3.16, "lower_mark_eV": -5.0, "upper_mark_eV": -0.4}, "P 3p": {"electrons_per_atom": 2.9, "centre_eV": null, "lower_mark_eV": null, "upper_mark_eV": -3.1}, "S 3p": {"electrons_per_atom": 4.6, "centre_eV": -3.75, "lower_mark_eV": -7.0, "upper_mark_eV": -1.4}}, "shares_within_0.3_eV_of_the_valence_band_top_percent": {"Fe 3d": 83, "S 3p": 9, "P 3p": 3, "the rest": 5}, "shares_within_0.3_eV_of_the_conduction_band_bottom_percent": {"Fe 3d": 88, "S 3p": 4, "P 3p": 2, "the rest": 5}, "shares_of_the_highest_filled_state_percent": {"Fe 3d": 91, "S 3p": 6, "P 3p": 1, "the rest": 2}, "shares_of_the_lowest_empty_state_percent": {"Fe 3d": 89, "S 3p": 4, "P 3p": 2, "the rest": 5}}, "structure": {"cell": {"a": 5.864, "b": 10.302, "c": 6.697, "beta": 107.3}, "sites": [["Fe", "4g", 0, 0.1762, 0], ["P", "4i", 0.4467, 0, 0.829], ["S", "4i", 0.239, 0, 0.2395], ["S", "8j", 0.2476, 0.3336, 0.2481]], "relaxed_in": "r²SCAN+rVV10", "starting_structure": "a measured one from the Crystallography Open Database"}, "ground_state": {"method": "r²SCAN+rVV10", "program": "our DFT code", "energy_above_hull_meV_per_atom": 6, "magnetic_order": "antiferromagnetic"}, "notes_on_the_results": {"notes": ["Part of P 3p lies far down, among the s bands, which pull its lower mark down to −14.3 eV, and can pull its centre too, which comes out at −8.16 eV, so neither is given as a value."]}, "run_times": {"this_property": ["Our DFT code, r²SCAN+rVV10 single point with density of states (20 atoms, 80 k-points, 490-point k-mesh for the density of states, spin-polarised): 2.5 min on 16 vCPUs (AMD EPYC)."]}}